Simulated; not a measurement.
{"formula": "Y3Zr2Sb3", "space_group": "P6_3/mcm", "property": "relaxed structure and formation energy", "method": {"name": "r²SCAN+rVV10", "program": "dft", "known_error": "On compounds with a large volume per atom in our tests, it missed measured formation enthalpies by 0.06 eV per atom and volumes by 1.7% on average. Its competing phases and elements may have used any of our builds. Put on one zero, their energies agreed within 0.13 meV per atom in nine of ten, but about one magnetic run in fifty ended in another state."}, "notes": ["A learned potential took the relaxation's first steps, and DFT finished it. No distortion of lower symmetry was looked for, except any that an order of spins or orbitals brings, so the crystal may be unstable against one.", "The values with spin–orbit coupling rest on a further run, with no atom moved. All the others leave it out.", "The hull is built from a list of measured and predicted phases of these elements, in the same method. Most of those were relaxed by a learned potential and then loosely by DFT, which in a few left the potential's cell as it was.", "In our tests the cohesive energies of 22 transition metals missed by 0.4 eV per atom on average, and a compound carries its elements' errors in proportion.", "The states at the Fermi level are averaged over about 0.1 eV.", "The formation energy is relative to hcp Y (ferromagnetic in r²SCAN+rVV10, unlike the real metal; the moments lower that metal by about 40 meV per Y atom), ω-Zr (lower in r²SCAN+rVV10 than its usual form) and rhombohedral Sb.", "Our list of phases has no other structure of this formula, so none was compared."], "structure": {"cell": {"a": 8.786, "c": 5.985}, "sites": [["Y", "6g", 0.2518, 0, 0.25], ["Zr", "4d", "1/3", "2/3", 0], ["Sb", "6g", 0.6082, 0, 0.25]], "relaxed_in": "r²SCAN+rVV10", "before_relaxation": {"source": "a calculated one from the Alexandria database", "space_group": "P6_3/mcm", "cell": {"a": 8.812, "c": 6.029}, "sites": [["Y", "6g", 0.2512, 0, 0.25], ["Zr", "4d", "1/3", "2/3", 0], ["Sb", "6g", 0.6068, 0, 0.25]]}}, "values": {"formation_energy_eV_per_atom": -1.049, "energy_above_hull_meV_per_atom": 31, "cohesive_energy_eV_per_atom": 5.22, "band_gap_eV": 0.0, "states_at_fermi_level_per_eV_per_atom": 0.52, "unenhanced_sommerfeld_coefficient_mJ_per_K2_per_mol_of_atoms": 1.22, "density_g_per_cm3": 6.76, "volume_Å3_per_atom": 25.01, "magnetic_order": "none", "formation_energy_with_spin_orbit_eV_per_atom": -1.049, "band_gap_with_spin_orbit_eV": 0.0, "states_at_fermi_level_with_spin_orbit_per_eV_per_atom": 0.52, "dimensions_of_bonding": 3, "is_polar": false, "nearest_neighbours_Å": {"Zr–Zr": 2.99, "Y–Sb": 3.02}, "neighbours": {"Y": "5 Sb (2 at 3.02, 1 at 3.13 and 2 at 3.24 Å), 4 Zr at 3.66 Å and 6 Y (4 at 3.72 and 2 at 3.83 Å)", "Zr": "2 Zr at 2.99 Å, 6 Sb at 3.09 Å and 6 Y at 3.66 Å", "Sb": "5 Y (2 at 3.02, 1 at 3.13 and 2 at 3.24 Å) and 4 Zr at 3.09 Å"}, "shortest_distances_of_other_pairs_Å": {"Sb–Sb": 3.55}, "lowest_mixture_of_other_formulas": [{"formula": "YZrSb", "space_group": "P4/nmm", "share_of_atoms": 0.75, "formation_energy_eV_per_atom": -0.972, "structure_is_from": "OQMD"}, {"formula": "YSb", "space_group": "Fm-3m", "share_of_atoms": 0.25, "formation_energy_eV_per_atom": -1.405, "structure_is_from": "the Materials Project"}], "energy_above_that_mixture_meV_per_atom": 31}, "notes_on_the_results": {"notes": ["The relaxed crystal is itself among the listed phases, one from Alexandria.", "No lower state came from starting with parallel or opposed spins."]}, "run_times": {"relaxation_and_ground_state": ["The learned potential PET-MAD, first guess at the structure, which DFT may not use (16 atoms): 15 s on 4 vCPUs (AMD EPYC).", "r²SCAN+rVV10 single point, 9 runs: from 9 s (16 atoms, 96 k-points, light settings) to 54 s (32 atoms, 48 k-points, spin-polarised, light settings) on 4 vCPUs, summing to 4.1 min.", "r²SCAN+rVV10 single point, 2 runs (spin-polarised, light settings): 7 s (16 atoms, 96 k-points) and 51 s (32 atoms, 48 k-points) on 16 vCPUs.", "r²SCAN+rVV10 relaxation (16 atoms, 150 k-points, 5 steps): 29 s on 4 vCPUs (AMD EPYC).", "r²SCAN+rVV10 single point with band energies (16 atoms, 175 k-points, bands at 78 k-points): 48 s on 4 vCPUs (Intel Xeon 6975P-C).", "r²SCAN+rVV10 single point with density of states (16 atoms, 80 k-points, 640-point k-mesh for the density of states): 41 s on 4 vCPUs (Intel Xeon Platinum 8488C).", "r²SCAN+rVV10+SOC single point with density of states (16 atoms, 80 k-points, 640-point k-mesh for the density of states): 4 s on one H100 GPU.", "Together these used 41 vCPU-minutes and 4 s of an H100."]}}